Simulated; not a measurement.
{"formula": "C8H7F3O", "space_group": "P2_12_12_1", "property": "spin–orbit splittings at the band edges", "method": {"name": "r²SCAN with spin–orbit coupling", "program": "dft", "known_error": "In our tests on 11 semiconductors with no atom heavier than tellurium, r²SCAN's split-off energies were typically 5% under the measured ones (in Carrier and Wei, arXiv:cond-mat/0403409), while its gaps are usually too narrow, and its spin splittings have had only one test against measurement (Sakano et al., arXiv:1205.3005)."}, "notes": ["The bands, and so the gap, were made self-consistent with spin–orbit coupling, with no atom moved.", "Coordinates of k are in the reciprocal axes of the conventional cell.", "The remaining notes are on the crystal's structure and ground state.", "In a crystal of molecules, the gap in r²SCAN+rVV10 was typically 35 to 45% narrower than by G₀W₀ in our tests."], "values": {"r²SCAN_gap_without_the_coupling_eV": 4.42, "r²SCAN_gap_with_the_coupling_eV": 4.42, "valence_top_at": "zone-boundary point k = (0.5, 0.5, 0)", "conduction_bottom_at": "Γ", "valence_spin_splitting_meV": 0, "conduction_spin_splitting_meV": 0, "conduction_spin_splitting_coefficient_α_eV_Å": "under 0.05"}, "structure": {"cell": {"a": 4.7, "b": 9.689, "c": 16.3}, "sites": [["C", "4a", 0.037, 0.1285, 0.4021], ["C", "4a", 0.0505, 0.5717, 0.2454], ["C", "4a", 0.0267, 0.2297, 0.758], ["C", "4a", 0.0637, 0.4972, 0.0546], ["C", "4a", 0.1198, 0.652, 0.1773], ["C", "4a", 0.0935, 0.3113, 0.8255], ["C", "4a", 0.1935, 0.5897, 0.3192], ["C", "4a", 0.1696, 0.2474, 0.684], ["H", "4a", -0.0187, 0.2962, 0.8828], ["H", "4a", 0.1375, 0.6517, 0.737], ["H", "4a", 0.1178, 0.9955, 0.259], ["H", "4a", 0.1358, 0.5271, 0.3718], ["H", "4a", 0.1205, 0.1812, 0.6323], ["H", "4a", 0.1737, 0.2493, 0.4899], ["H", "4a", 0.2634, 0.1126, 0.3892], ["O", "4a", 0.001, 0.7399, 0.0429], ["F", "4a", 0.0196, 0.3836, 0.0996], ["F", "4a", 0.0752, 0.9807, 0.517], ["F", "4a", 0.156, 0.4979, 0.5367]], "relaxed_in": "r²SCAN+rVV10", "starting_structure": "a measured one from the Crystallography Open Database"}, "ground_state": {"method": "r²SCAN+rVV10", "program": "dft", "energy_above_hull_meV_per_atom": 229, "magnetic_order": "none"}, "notes_on_the_results": {"notes": ["Without the coupling, neither edge is a threefold level that lies clear of the other bands, so no split-off energy is given.", "Spins at the valence edge: the band's two branches lie within 1 meV of each other. At the zone-boundary point k = (0.5, 0.5, 0) the level is fourfold, or nearly, so no one linear coefficient describes it.", "Spins at the conduction edge: the band's two branches lie within 1 meV of each other. Near Γ they have no splitting that is linear in k, or one with a coefficient under 0.05 eV Å."]}, "run_times": {"this_property": ["r²SCAN single point, 2 runs (76 atoms): 13 s (16 k-points) and 34 s (60 k-points) on 16 vCPUs (Intel Xeon).", "r²SCAN single point with band energies, 2 runs (76 atoms, 16 k-points): 38 s (bands at 17 k-points) and 78 s (bands at 37 k-points) on 16 vCPUs (Intel Xeon).", "r²SCAN+SOC single point with band energies (76 atoms, 16 k-points, with a search for the band edges over many further k-points): 9.8 min on 16 vCPUs (Intel Xeon).", "Together these used 3.3 vCPU-hours."]}}